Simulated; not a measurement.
{"formula": "Tm2ZnS4", "space_group": "Pnma", "property": "lattice thermal conductivity", "of": {"temperature_K": 600}, "method": {"name": "the phonons' Boltzmann equation with three-phonon, four-phonon and isotope scattering, and wave-like tunnelling between branches, on forces from r²SCAN", "program": "Our DFT code, phono3py 4.13 and FourPhonon 1.3, with our own scripts for the force constants", "known_error": "In our test of r²SCAN near 300 K on 7 crystals with such strongly damped phonons, it was typically a factor of 1.4 from the measured value, and mostly too low."}, "notes": ["The conductivity is a mean over directions, for the perfect lattice as it is at 0 K, whether or not that survives to this temperature.", "The force constants were fitted to the forces in 50 randomly displaced supercells, with Born charges found by perturbation theory in our DFT code with r²SCAN.", "The strongest bonds set the cubic forces' share, which says little of a loosely held atom.", "The carriers' medians are weighted by the heat that each mode carries, and that of the free path needn't be the product of the other two. These medians follow whichever modes still carry the heat, so more scattering can raise them.", "Branches are counted from the lowest at each wavevector.", "The phonons' mesh has 189 wavevectors, and a listed mode's share of the heat is that of all its equivalent wavevectors together. The modes nearest Γ also stand for the longer waves that the mesh misses, so their shares, and those of the lowest frequencies, depend on the mesh.", "Tunnelling between branches is in the conductivity, and is left out of the shares of the heat and of the medians.", "The 4f levels of Tm, which scatter phonons and hold heat in a real crystal, are left out.", "An element's sites are numbered in the order in which the structure lists them.", "Wavevectors q are in the reciprocal axes of the conventional cell.", "Our tests of these vibrations against measurement had no crystal with a partly filled 4f shell in the core.", "The remaining notes are on the crystal's structure and ground state.", "Tm is calculated as trivalent, with its 4f electrons held in the core, so their moment and levels are left out. Its PAW file is pslibrary's, regenerated with an added f projector that was set by agreement with VASP.", "Tm's empty 4f level may really lie below the conduction band, and narrow the gap.", "The gap in r²SCAN is usually too narrow, unless a real 4f level lies inside it."], "caution": "Some of these results are doubtful; see the notes after them.", "values": {"conductivity_W_per_m_K": 2.1, "conductivity_by_axis_W_per_m_K": {"a": 1.7, "b": 2.4, "c": 2.4}, "isotopically_pure_conductivity_W_per_m_K": 2.2, "conductivity_in_100_nm_grains_W_per_m_K": 1.4, "conductivity_by_axis_within_one_100_nm_grain_W_per_m_K": {"a": 1.1, "b": 1.5, "c": 1.4}, "frequency_below_which_heat_is_carried_in_100_nm_grains_cm-1": {"50%": 40, "90%": 97}, "percent_of_heat_by_the_lowest_three_branches_in_100_nm_grains": 62, "lattice_thermal_diffusivity_mm2_per_s": 1.2, "isochoric_heat_capacity_MJ_per_m3_K": 1.76, "heat_carriers": {"median_free_path_nm": 56, "median_speed_km_per_s": 2.2, "median_lifetime_ps": 26, "percent_of_heat_capacity_that_carries_half_the_heat": 0.41}, "frequency_below_which_heat_is_carried_cm-1": {"50%": 31, "90%": 72}, "percent_of_heat_by_frequency_cm-1": {"0 to 20": 14, "20 to 40": 53, "40 to 60": 19, "60 to 80": 5, "80 to 100": 4, "100 to 120": 2, "over 120": 3}, "percent_of_heat_by_branch": {"1": 26, "2": 32, "3": 17, "4": 4, "5": 3, "6": 1, "7 to 84": 16}, "modes_that_carry_the_most_heat": [{"branch": 3, "at": "q = (0, 0, 1/9)", "equivalent_wavevectors": 2, "frequency_cm-1": 29, "speed_km_per_s": 4.8, "lifetime_ps": 45, "percent_of_heat": 5.5}, {"branch": 2, "at": "q = (0, 1/7, 1/9)", "equivalent_wavevectors": 4, "frequency_cm-1": 22, "speed_km_per_s": 2.4, "lifetime_ps": 88, "percent_of_heat": 5.0}, {"branch": 3, "at": "q = (0, 1/7, 0)", "equivalent_wavevectors": 2, "frequency_cm-1": 28, "speed_km_per_s": 4.5, "lifetime_ps": 43, "percent_of_heat": 4.8}, {"branch": 2, "at": "q = (1/3, 1/7, 1/9)", "equivalent_wavevectors": 8, "frequency_cm-1": 28, "speed_km_per_s": 2.1, "lifetime_ps": 38, "percent_of_heat": 3.6}, {"branch": 2, "at": "q = (0, 0, 1/9)", "equivalent_wavevectors": 2, "frequency_cm-1": 15, "speed_km_per_s": 2.4, "lifetime_ps": 100, "percent_of_heat": 3.2}, {"branch": 3, "at": "q = (0, 1/7, 1/9)", "equivalent_wavevectors": 4, "frequency_cm-1": 39, "speed_km_per_s": 4.3, "lifetime_ps": 16, "percent_of_heat": 3.1}, {"branch": 2, "at": "q = (1/3, 0, 1/9)", "equivalent_wavevectors": 4, "frequency_cm-1": 24, "speed_km_per_s": 2.2, "lifetime_ps": 48, "percent_of_heat": 2.9}, {"branch": 1, "at": "q = (0, 1/7, 0)", "equivalent_wavevectors": 2, "frequency_cm-1": 15, "speed_km_per_s": 2.3, "lifetime_ps": 92, "percent_of_heat": 2.8}], "heat_capacity_weighted_anharmonic_linewidth_percent_of_frequency": 4.4, "cubic_forces_at_classical_thermal_displacements_percent_of_harmonic": 28, "four_phonon_percent_of_heat_carrying_phonons_scattering": 13, "tunnelling_percent_of_conductivity": 10}, "structure": {"cell": {"a": 13.311, "b": 7.748, "c": 6.253}, "sites": [["Tm", "4a", 0, 0, 0], ["Tm", "4c", 0.2345, 0.25, 0.4962], ["Zn", "4c", 0.4084, 0.25, 0.912], ["S", "4c", 0.0707, 0.25, 0.7442], ["S", "4c", 0.4099, 0.25, 0.2761], ["S", "8d", 0.1681, 0.5121, 0.2436]], "relaxed_in": "r²SCAN", "starting_structure": "a measured one from the Crystallography Open Database"}, "ground_state": {"method": "r²SCAN", "program": "our DFT code", "energy_above_hull_meV_per_atom": 10, "magnetic_order_without_4f_moments": "none"}, "notes_on_the_results": {"notes": ["The conductivity would be 17% higher without four-phonon scattering, and unchanged in the relaxation-time approximation.", "Our own correction for the longest sound waves, which phono3py's mesh samples poorly, gives 17% of the conductivity.", "The grains' walls are taken to scatter every phonon. The conductivity in grains includes 0.23 W/(m K) of tunnelling, which was calculated again with the walls' scattering added to the modes' widths. The values by axis within one grain include tunnelling.", "Tunnelling isn't calculated again for the mean values without four-phonon scattering and with one isotope of each element, but is held at 0.23 W/(m K).", "By the fitted force constants, the lowest optical mode at Γ is 41 cm⁻¹, with 79% of its kinetic energy on Tm (72% on Tm1) and 17% on S (11% on S1); and the lowest mode of the waves that double the cell, at q = (1/2, 0, 0), is 28 cm⁻¹, moving the atoms mostly along b, with 67% of its kinetic energy on Tm (35% on Tm1 and 32% on Tm2), 22% on S (10% on S3) and 11% on Zn. Under 40 cm⁻¹ the fit can be off by tens of cm⁻¹, and can hide a weak instability. A mode can be low because its atoms are heavy, so these shares needn't show which atom is held most loosely.", "At 600 K its phonons are strongly damped. Heat then also shifts their frequencies, which is left out, and can change the value by a third or more.", "A separate calculation of its harmonic spectrum, by frozen waves, found no imaginary mode at its own wavevectors.", "The remaining notes are on the crystal's structure and ground state.", "Learned potentials relaxed some other structures of this formula and put them higher, and DFT didn't calculate them, so one may still be lower."]}, "run_times": {"this_property": ["Drawing of randomly displaced supercells: 3 s on 4 vCPUs (AMD EPYC).", "Our DFT code, r²SCAN single point, 54 runs: from 17 s (112 atoms, 2 k-points) to 84 s (140 atoms, 2×2×2 k-mesh) on 16 vCPUs (AMD EPYC), summing to 32 min.", "Our DFT code, r²SCAN DFPT permittivity and Born charges with their ground state (28 atoms, 24 k-points, 192-point k-mesh for the field's response in a reduced basis): 5.2 min on 16 vCPUs (AMD EPYC).", "phono3py and FourPhonon, phonon Boltzmann transport with three-phonon scattering and randomly sampled four-phonon processes, after a fit of force constants to given forces (28 atoms, 189 three-phonon q-points): 7.2 min on 16 vCPUs (Intel Xeon).", "Together these used 12 vCPU-hours."]}}